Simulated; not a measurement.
{"formula": "HfTi2Ni", "space_group": "P4/mmm", "property": "Bader charges", "method": {"name": "r²SCAN, with Bader's analysis of the density", "program": "our DFT code", "known_error": "In our tests on over 100 crystals, our DFT code's and VASP's mean charges of an element differed by 0.01 e in the median, and by about 0.3 e at most, in perchlorates, where our DFT code's match a calculation with all the electrons."}, "notes": ["A Bader charge is not an oxidation state: in a salt it's usually smaller, and in an alloy it also counts how the atoms share the space.", "Our own script averages the atoms' charges, and gives any maximum of the density on a bond between two like atoms of a non-metal or metalloid to those atoms.", "Electrons between the atoms, as in an electride, count as an atom's unless the density has a maximum there.", "The values leave out spin–orbit coupling."], "structure": {"cell": {"a": 3.047, "c": 7.035}, "sites": [["Hf", "1a", 0, 0, 0], ["Ti", "2h", 0.5, 0.5, 0.2899], ["Ni", "1b", 0, 0, 0.5]], "relaxed_in": "r²SCAN", "starting_structure": "a calculated one from the Alexandria database"}, "values": {"mean_charges_e": {"Hf": -0.27, "Ti": 0.87, "Ni": -1.48}, "mean_basin_volumes_Å3": {"Hf": 21.8, "Ti": 12.6, "Ni": 18.3}}, "ground_state": {"method": "r²SCAN", "program": "our DFT code", "energy_above_hull_meV_per_atom": 101, "magnetic_order": "none"}, "run_times": {"this_property": ["Our DFT code, r²SCAN single point with Bader charges (4 atoms, 3,240 k-points): 38 s on 4 vCPUs (Intel Xeon)."]}}